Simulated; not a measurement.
{"formula": "BaSrTa2O7", "space_group": "Immm", "property": "band gap under pressure", "method": {"name": "r²SCAN, from cells of slightly less and more volume with the shape and atoms relaxed, at 0 K", "program": "dft", "known_error": "In our tests of r²SCAN on nine mostly stiff crystals without moments, the gap's dE/d ln V was on average 1.0 eV from the measured one and its dE/dP 7 meV per GPa, though a soft crystal's error per GPa can be many times that."}, "notes": ["The slopes leave out spin–orbit coupling, which can change them.", "The remaining notes are on the crystal's structure and ground state.", "The gap in r²SCAN is typically 20 to 30% too narrow, by our tests."], "caution": "Some of these results are doubtful; see the notes after them.", "values": {"gap_slope_with_pressure_meV_per_GPa": 8.6, "gap_slope_with_log_volume_eV": -1.05, "least_direct_gap_slope_with_log_volume_eV": null, "hydrostatic_bulk_modulus_GPa": 122}, "structure": {"cell": {"a": 3.993, "b": 7.838, "c": 20.294}, "sites": [["Ba", "4i", 0, 0, 0.2378], ["Sr", "2a", 0, 0, 0], ["Sr", "2d", 0.5, 0, 0.5], ["Ta", "8l", 0, 0.2519, 0.3972], ["O", "4h", 0, 0.2129, 0.5], ["O", "4i", 0, 0, 0.3877], ["O", "4j", 0.5, 0, 0.0795], ["O", "8l", 0, 0.2464, 0.0924], ["O", "8l", 0, 0.2964, 0.3072]], "relaxed_in": "r²SCAN", "starting_structure": "a measured one from the Crystallography Open Database"}, "ground_state": {"method": "r²SCAN", "program": "dft", "energy_above_hull_meV_per_atom": 0, "band_gap_eV": 2.74, "band_gap_with_spin_orbit_eV": 2.73, "magnetic_order": "none"}, "notes_on_the_results": {"notes": ["With 2% less and more volume (steps of 0.02 in ln V), and the shape and atoms relaxed, the pressure changes by +2.58 and −2.29 GPa, which is a bulk modulus of 122 GPa. Each 1% of volume changes a by 0.17%, b by 0.20% and c by 0.62%.", "The r²SCAN gap changes by +22 meV when squeezed and by −20 meV when stretched, so dE/d ln V is −1.05 eV and dE/dP is 8.6 meV per GPa.", "The least direct gap changes by +4 meV when squeezed and by −48 meV when stretched. Those make no single slope. The squeezed side alone gives a dE/d ln V of −0.18 eV and the stretched side −2.38, and neither counts as a result."]}, "run_times": {"this_property": ["r²SCAN relaxation in a fixed cell, 6 runs (22 atoms, 120 k-points): from 17 s (3 steps) to 24 s (5 steps) on 16 vCPUs (AMD EPYC), summing to 2.0 min.", "r²SCAN single point with band energies, 3 runs (22 atoms, 36 k-points, bands at 32 k-points): 8 to 9 s each on 16 vCPUs (AMD EPYC), summing to 25 s.", "Together these used 39 vCPU-minutes."]}}